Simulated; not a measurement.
{"formula": "CuAl2Cr3Se8", "space_group": "R3m", "property": "lattice thermal conductivity", "of": {"temperature_K": 600}, "method": {"name": "the phonons' Boltzmann equation with three-phonon, four-phonon and isotope scattering but none by spins, and wave-like tunnelling between branches, on forces from r²SCAN", "program": "The DFT code, phono3py 4.13 and FourPhonon 1.3, with our own scripts for the force constants", "known_error": "In our test of r²SCAN near 300 K on 44 crystals that are bonded in three dimensions, it lay typically 13% above single crystals' measured values and 50% above polycrystals', and one in ten was off by a factor of 2. None of those was a metal or a magnet, or held hydrogen."}, "notes": ["The crystal is taken as perfectly ordered, and any mixing of its elements on one kind of site, as in a solid solution, would usually lower the conductivity, and greatly if their masses differ widely.", "The conductivity is a mean over directions, for the perfect lattice as it is at 0 K, whether or not that survives to this temperature.", "The force constants were fitted to the forces in 50 randomly displaced supercells, with Born charges found by perturbation theory with PBEsol+U, on the crystal as relaxed in that, with a U of 2.8 eV on Cr.", "The forces are those of the antiferromagnetic state that was calculated, at 0 K. Heat that the spins carry is left out, and so is their scattering of phonons. That scattering would lower the lattice's part, above all where the spins are disordered. In our test at 300 K, MnF₂, MnO and MnTe, and NiO and Fe₂O₃ with a U, came out at 0.7 to 1.4 times their measured conductivities, but Cr₂O₃ at 3.4 times.", "The strongest bonds set the cubic forces' share, which says little of a loosely held atom.", "The carriers' medians are weighted by the heat that each mode carries, and that of the free path needn't be the product of the other two. These medians follow whichever modes still carry the heat, so more scattering can raise them.", "Branches are counted from the lowest at each wavevector.", "The phonons' mesh has 729 wavevectors, and a listed mode's share of the heat is that of all its equivalent wavevectors together. The modes nearest Γ also stand for the longer waves that the mesh misses, so their shares, and those of the lowest frequencies, depend on the mesh.", "Tunnelling between branches is in the conductivity, and is left out of the shares of the heat and of the medians.", "An element's sites are numbered in the order in which the structure lists them.", "The heat capacity and the diffusivity too are the vibrations' alone.", "Wavevectors q are in the reciprocal axes of the conventional cell.", "The remaining notes are on the crystal's structure and ground state.", "r²SCAN can choose the wrong magnetic order, or give one to a crystal that really has none."], "caution": "The crystal's structure or ground state is in some doubt; see the notes after the results.", "structure": {"cell": {"a": 7.423, "c": 18.18}, "sites": [["Cu", "3a", 0, 0, 0], ["Al", "3a", 0, 0, 0.2502], ["Al", "3a", 0, 0, 0.6331], ["Cr", "9b", 0.1715, 0.8285, 0.4578], ["Se", "3a", 0, 0, 0.383], ["Se", "3a", 0, 0, 0.8677], ["Se", "9b", 0.1576, 0.8424, 0.7124], ["Se", "9b", 0.178, 0.822, 0.2069]], "relaxed_in": "r²SCAN", "starting_structure": "a calculated one, made by putting other elements into a structure from the Materials Project or the Crystallography Open Database and relaxing it with the learned potential PET-OMat"}, "values": {"conductivity_W_per_m_K": 4.1, "conductivity_by_axis_W_per_m_K": {"a": 4.2, "b": 4.2, "c": 4.0}, "isotopically_pure_conductivity_W_per_m_K": 4.1, "conductivity_in_100_nm_grains_W_per_m_K": 2.5, "conductivity_by_axis_within_one_100_nm_grain_W_per_m_K": {"a": 2.5, "b": 2.5, "c": 2.4}, "frequency_below_which_heat_is_carried_in_100_nm_grains_cm-1": {"50%": 57, "90%": 121}, "percent_of_heat_by_the_lowest_three_branches_in_100_nm_grains": 82, "lattice_thermal_diffusivity_mm2_per_s": 2.1, "isochoric_heat_capacity_MJ_per_m3_K": 1.97, "heat_carriers": {"median_free_path_nm": 56, "median_speed_km_per_s": 2.7, "median_lifetime_ps": 16, "percent_of_heat_capacity_that_carries_half_the_heat": 0.62}, "frequency_below_which_heat_is_carried_cm-1": {"50%": 44, "90%": 90}, "percent_of_heat_by_frequency_cm-1": {"0 to 20": 11, "20 to 40": 30, "40 to 60": 29, "60 to 80": 17, "80 to 100": 3, "100 to 120": 2, "120 to 140": 3, "over 140": 3}, "percent_of_heat_by_branch": {"1": 26, "2": 40, "3": 23, "4": 1, "5": 1, "6": 1, "7 to 42": 8}, "modes_that_carry_the_most_heat": [{"branch": 2, "at": "q = (1/9, 0, 0)", "equivalent_wavevectors": 6, "frequency_cm-1": 16, "speed_km_per_s": 2.8, "lifetime_ps": 140, "percent_of_heat": 5.5}, {"branch": 3, "at": "q = (1/9, 0, 0)", "equivalent_wavevectors": 6, "frequency_cm-1": 29, "speed_km_per_s": 5.0, "lifetime_ps": 35, "percent_of_heat": 4.6}, {"branch": 1, "at": "q = (1/9, 0, 0)", "equivalent_wavevectors": 6, "frequency_cm-1": 15, "speed_km_per_s": 2.6, "lifetime_ps": 95, "percent_of_heat": 3.5}, {"branch": 2, "at": "q = (0, 1/9, 1/3)", "equivalent_wavevectors": 6, "frequency_cm-1": 25, "speed_km_per_s": 2.9, "lifetime_ps": 82, "percent_of_heat": 3.2}, {"branch": 2, "at": "q = (1/9, 0, 1/3)", "equivalent_wavevectors": 6, "frequency_cm-1": 25, "speed_km_per_s": 3.0, "lifetime_ps": 75, "percent_of_heat": 3.2}, {"branch": 1, "at": "q = (0, 1/9, 1/3)", "equivalent_wavevectors": 6, "frequency_cm-1": 24, "speed_km_per_s": 2.9, "lifetime_ps": 72, "percent_of_heat": 3.0}, {"branch": 3, "at": "q = (1/9, 0, 1/3)", "equivalent_wavevectors": 6, "frequency_cm-1": 42, "speed_km_per_s": 4.9, "lifetime_ps": 21, "percent_of_heat": 2.4}, {"branch": 3, "at": "q = (1/9, 1/9, 1/3)", "equivalent_wavevectors": 12, "frequency_cm-1": 57, "speed_km_per_s": 4.6, "lifetime_ps": 11, "percent_of_heat": 1.8}], "heat_capacity_weighted_anharmonic_linewidth_percent_of_frequency": 2.2, "cubic_forces_at_classical_thermal_displacements_percent_of_harmonic": 25, "four_phonon_percent_of_heat_carrying_phonons_scattering": 11, "tunnelling_percent_of_conductivity": 6}, "ground_state": {"method": "r²SCAN", "program": "dft", "energy_above_hull_meV_per_atom": 7, "magnetic_order": "antiferromagnetic"}, "notes_on_the_results": {"notes": ["The conductivity would be 12% higher without four-phonon scattering, and 1% lower in the relaxation-time approximation.", "Our own correction for the longest sound waves, which phono3py's mesh samples poorly, gives 13% of the conductivity.", "The grains' walls are taken to scatter every phonon. The conductivity in grains includes 0.23 W/(m K) of tunnelling, which was calculated again with the walls' scattering added to the modes' widths. The values by axis within one grain include tunnelling.", "Tunnelling isn't calculated again for the mean values without four-phonon scattering and with one isotope of each element, but is held at 0.23 W/(m K).", "By the fitted force constants, the lowest optical mode at Γ is 93 cm⁻¹, with 60% of its kinetic energy on Se (32% on Se3 and 12% on Se1), 20% on Cu and 11% on Cr; and the lowest mode of the waves that double the cell, at q = (0, 0, 3/2), is 54 cm⁻¹, moving the atoms mostly perpendicular to c, with 67% of its kinetic energy on Se (28% on Se3 and 18% on Se4) and 22% on Cr. A mode can be low because its atoms are heavy, so these shares needn't show which atom is held most loosely.", "A separate calculation of its harmonic spectrum, by frozen waves, found no imaginary mode at its own wavevectors.", "The remaining notes are on the crystal's structure and ground state.", "Without a U, the gap in r²SCAN of a compound with moments on an open d shell can be several times too narrow."]}, "run_times": {"this_property": ["Drawing of randomly displaced supercells: 2 s on 4 vCPUs (Intel Xeon).", "r²SCAN single point, 30 runs (spin-polarised): from 61 s to 4.1 min (both of those: 140 atoms, 4 k-points) on 16 vCPUs, summing to 53 min.", "r²SCAN single point, 14 runs (spin-polarised): from 5 s (140 atoms, 3 k-points) to 6 s (112 atoms, 2×2×2 k-mesh) on one H100 GPU, summing to 79 s.", "r²SCAN single point, 10 runs (84 atoms, spin-polarised): from 2.6 min (6 k-points) to 9.1 min (2×2×2 k-mesh) on 4 vCPUs, summing to 48 min.", "PBEsol+U single point, 2 runs (28 atoms, spin-polarised): 18 s (25 k-points) and 25 s (64 k-points) on 4 vCPUs.", "PBEsol+U single point (28 atoms, 128 k-points, spin-polarised): 25 s on 16 vCPUs (AMD EPYC).", "PBEsol+U relaxation (28 atoms, 32 k-points, spin-polarised, 5 steps): 55 s on 4 vCPUs (Intel Xeon 6975P-C).", "PBEsol+U single point with band energies, 2 runs (28 atoms, 64 k-points, spin-polarised): 1.9 min (bands at 28 k-points) and 4.3 min (bands at 46 k-points) on 4 vCPUs.", "PBEsol+U DFPT permittivity and Born charges with their ground state (28 atoms, 64 k-points, further k-points of its own for the field's response, spin-polarised): 4.4 min on 16 vCPUs (AMD EPYC).", "phono3py and FourPhonon, phonon Boltzmann transport with three-phonon scattering and randomly sampled four-phonon processes, after a fit of force constants to given forces (14 atoms, 729 three-phonon q-points): 4.9 min on 16 vCPUs (AMD EPYC).", "Together these used 20 vCPU-hours and 79 s of an H100."]}}